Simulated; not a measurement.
{"formula": "CuI", "space_group": "F-43m", "property": "the optical frequencies, with the atoms that move in each", "method": {"name": "lattice dynamics at Γ, starting from the crystal as relaxed in vdW-DF3-opt2", "program": "VASP 6.6.1", "run_in": "vdW-DF3-opt2", "as_run": ["VASP calculated the vibrations at Γ from displacements in vdW-DF3-opt2, for the relaxed crystal."], "in_general": "The harmonic frequencies at the zone centre of the primitive cell are calculated in the ground state's own method and magnetic order, for a metal or an insulator. They leave out the longitudinal shift, anharmonicity and the rest of the zone, so they can't show that a crystal is stable. Against 15 or more crystals' measurements, r²SCAN's and HSE06's highest frequency was typically 2 or 3% off, more if soft. Our DFT code gives the force constants, or VASP the forces on displaced atoms, from which our own scripts take them. The scripts impose the crystal's symmetry and the acoustic sum rule, and find the modes."}, "notes": ["VASP calculated the vibrations at Γ from displacements in vdW-DF3-opt2, for the relaxed crystal."], "values": {"lowest_optical_vibration_at_Γ_in_cm⁻¹": 133, "highest_vibration_at_Γ_without_the_longitudinal_shift_in_cm⁻¹": 133}, "structure": {"cell": {"a": 6.019}, "sites": [["Cu", "4a", 0, 0, 0], ["I", "4c", 0.25, 0.25, 0.25]], "relaxed_in": "vdW-DF3-opt2", "starting_structure": "a measured one from the Crystallography Open Database"}, "notes_on_the_results": {"notes": ["Optical vibrations at Γ in cm⁻¹: 133 (×3). Its kinetic energy is 67% Cu and 33% I. In a polar crystal these are the transverse frequencies.", "Each element's frequency in cm⁻¹, if one of its atoms moved in every primitive cell, all in step, with the other atoms held, as a root mean square over sites and directions: Cu 108 and I 77. The root mean square of all the frequencies at Γ, with the three acoustic ones as zero, is 94 cm⁻¹."]}, "run_times": {"this_calculation": ["VASP, vdW-DF3-opt2 forces in one displaced cell for Γ phonons, 2 runs (2 atoms, 432 k-points): 29 to 32 s each on 16 vCPUs."]}}